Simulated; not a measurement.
{"formula": "Rb2Au3Sn2", "space_group": "P2_1/c", "property": "Bader charges", "method": {"name": "r²SCAN, with Bader's analysis of the density", "program": "our DFT code", "known_error": "In our tests on over 100 crystals, our DFT code's and VASP's mean charges of an element differed by 0.01 e in the median, and by about 0.3 e at most, in perchlorates, where our DFT code's match a calculation with all the electrons."}, "notes": ["A Bader charge is not an oxidation state: in a salt it's usually smaller, and in an alloy it also counts how the atoms share the space.", "Our own script averages the atoms' charges, and gives any maximum of the density on a bond between two like atoms of a non-metal or metalloid to those atoms.", "Electrons between the atoms, as in an electride, count as an atom's unless the density has a maximum there.", "The values leave out spin–orbit coupling."], "structure": {"cell": {"a": 7.424, "b": 7.634, "c": 9.097, "beta": 112.06}, "sites": [["Rb", "4e", 0.1943, 0.1034, 0.4], ["Au", "2a", 0, 0, 0], ["Au", "4e", 0.44, 0.667, 0.2819], ["Sn", "4e", 0.3511, 0.613, 0.5413]], "relaxed_in": "r²SCAN", "starting_structure": "a calculated one from the Alexandria database"}, "values": {"mean_charges_e": {"Rb": 0.79, "Au": -0.81, "Sn": 0.43}, "mean_basin_volumes_Å3": {"Rb": 31.7, "Au": 39.0, "Sn": 28.0}}, "ground_state": {"method": "r²SCAN", "program": "our DFT code", "energy_above_hull_meV_per_atom": 33, "magnetic_order": "none"}, "run_times": {"this_property": ["Our DFT code, r²SCAN single point with Bader charges (14 atoms, 192 k-points): 33 s on 16 vCPUs (Intel Xeon)."]}}